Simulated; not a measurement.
{"film": "amorphous InGaZnO₄", "defect": "one H in an oxygen vacancy", "method": "Plane-wave PAW DFT in VASP 6.6.1, with the potentials In_d, Ga_d_GW, Zn, O and H, at 450 eV, in a periodic amorphous cell of about 72 metal atoms, made self-consistent at the one k-point (¼, ¼, ¼). Each run begins with a rough one in PBEsol, which in a charged cell gives a BRMIX warning, as it starts from neutral atoms. Every run is a single point at a structure that r²SCAN relaxed in our DFT code, in a cell that a learned potential had quenched. A defect's structure is a minimum from a search about one site. It needn't be the lowest there, nor its charge the stable one. The cell has one defect for about 100 O, and a uniform background cancels any charge. Its O are matched to the perfect film's by the least movement, which also names any vacant site, and a distance from the defect is from the nearest of that site and its H. r²SCAN and LAK are meta-GGAs, and HSE06 is a screened hybrid. A quadrupole coupling, as NMR sees it, is C_Q = eQV_zz/h, where V_zz is the largest principal value in size of the electric field gradient at the nucleus, with the atoms at rest and no spin. η is that tensor's asymmetry, from 0 to 1, and near 1 the sign of C_Q means little. Q is 2.85783 for ²H, −25.58 for ¹⁷O, 772 for ¹¹⁵In, 107 for ⁷¹Ga and 122 for ⁶⁷Zn, in mb (Pyykkö, Mol. Phys. 116, 1328, 2018), the last good to 8%. The cores are frozen, so their polarisation is left out. The atoms described are any H, any hydroxyl's O, the nearest metal to any H on metal and, where electrons are trapped, the nearby metal or pair of metals whose spheres gain most s electrons in r²SCAN. Beside an H, those must also match the metals that hold the electrons in our DFT code. If that leaves no O or no metal, the most changed one is added, which is that within 4 Å whose 1s level the defect moves most, up or down. In, Ga and Zn count as bonded to O within 2.65, 2.35 and 2.5 Å, and to H within 2.45, 2.2 and 2.25, and H to O within 1.3.", "film's_making": "The film is modelled by 8 cubic, periodic and stoichiometric cells of 168 atoms, with no surface and no hydrogen of their own. A learned potential cooled each from a melt, at 10 K/ps from 1,900 to 700 K, at no pressure. r²SCAN relaxed the cells to zero pressure, though a cube keeps a shear stress of about 1 GPa, and aged them: it put a vacancy (neutral, and +2) or a proton at each O, or a hydride beside each metal atom, relaxed, undid that and relaxed again, and kept any form that was over 0.04 eV lower with no O–O or metal–metal bond. A wider search can still find lower ones. A sputtered or ALD film isn't made so, and its structure may differ.", "known_errors": "Against PySCF's r²SCAN with all electrons in 11 small molecules, the gradients at In, Ga and Zn were on average 10 to 12% too small with the usual potentials, and 2 to 4% with semicore ones, which free the next s and p shells. With either they were about 4% too small at O, and 3% too large at H. In four cells of amorphous InGaZnO₄, semicore potentials raised In's by 10%, Ga's by 9% and Zn's by 4%. No value here is corrected for that. In five defects' cells with the usual potentials, a cutoff of 600 eV or four k-points moved an element's in r²SCAN by under 1% on average. No larger cell was tried, and no second code has repeated a film.", "lab_check": "Against seven measured couplings of Zn, Ga and O in crystalline oxides and hydroxides, r²SCAN's median miss was 20%, which misses our bar of 15%, LAK's 20% and HSE06's 18%. r²SCAN's were 20 to 26% too small at three Ga, 43% at the one Zn, and up to 17% too large at three O. With semicore potentials, which we tried afterwards, its median miss was 18%. We found none at In or H, or in a film.", "series": "Quadrupole couplings: single H atoms in oxygen vacancies in amorphous InGaZnO₄", "cell": {"name": "cell 4, site 136", "atoms_with_no_defect": "In24 Ga24 Zn24 O96", "side_Å": 12.96, "film's_density_g/cm³": 5.84}, "charge": "−1", "hydrogen_is": "H on metal", "metals_about_the_vacant_site_in_the_perfect_film": "In3Ga", "atoms_within_4_Å_of_the_defect_or_described_below,_by_their_numbers_in_this_cell,_xyz_in_Å": "the vacant site: -0.83 -1.62 3.00; H 167: 0.00 0.00 0.00; In 23: -1.03 -2.60 4.24; Ga 31: 0.48 1.41 0.64; In 8: 0.85 -1.55 2.40; In 17: 0.17 -1.28 -1.27; O 105: -0.57 -1.99 0.88; In 18: -2.09 -0.70 1.49; O 132: -0.72 2.09 -0.70; O 138: -1.28 1.24 1.83; O 98: 2.26 1.26 -0.37; O 117: 1.38 0.51 2.28; O 121: -3.38 -0.33 3.14; O 137: 2.08 -1.81 -0.85; O 136: 0.68 0.11 -2.81; Ga 44: -2.41 1.44 -0.96; O 164: -2.64 -3.97 3.60; O 153: 0.05 -4.49 3.58; O 165: -3.04 -0.14 -0.29; O 166: -2.63 -1.85 5.66; O 118: -3.65 -2.40 1.41; O 131: 2.43 -2.07 3.86; Zn 51: -3.10 0.00 5.04; O 92: 0.01 -2.56 6.24; O 77: -1.16 -2.62 -1.99; O 147: 1.08 3.13 1.22; In 21: 3.50 -0.47 -0.18; O 157: 2.07 -3.32 1.67; Ga 38: -3.14 -4.14 1.83; In 7: 0.36 -4.76 1.47; In 11: 2.28 1.47 -2.59; O 123: -1.64 -4.60 0.87; Ga 47: -4.63 -1.62 2.78; O 150: -1.92 1.52 4.93; Zn 58: -0.36 3.27 -2.12; O 141: -2.29 1.44 -2.89", "about_this_form": ["A wider search in r²SCAN has since found a lower form at this site and charge.", "Its H is bonded as at charge +1, and metals nearby trap the two further electrons. Except in Ga-rich films with no In, such forms nearly always lie over their site's form at +1 in HSE06, even with the Fermi level at the conduction edge."], "nuclei": [{"nucleus": "²H of atom 167", "is": "an H on metal", "neighbours_(and_how_many_O_each_metal_has)": "Ga at 1.62 Å (5 O), In at 1.81 Å (4 O); nearest O at 2.25 and 2.32 Å", "C_Q_MHz": {"r²SCAN": 0.102, "LAK": 0.105, "HSE06": 0.105}, "η": {"r²SCAN": 0.14, "LAK": 0.15, "HSE06": 0.14}}, {"nucleus": "¹⁷O of atom 105", "is": "the most changed O within 4 Å", "neighbours_(and_how_many_O_each_metal_has)": "In at 2.08 Å (5 O), In at 2.12 Å (4 O), In at 2.38 Å (4 O); H at 2.25 Å", "from_the_defect_Å": 2.16, "in_the_perfect_film": "Ga at 2.02 Å (6 O), In at 2.11 Å (4 O), In at 2.16 Å (5 O), In at 2.29 Å (6 O)", "moved_from_there_Å": 1.45, "in_the_perfect_film_in_r²SCAN": {"C_Q_MHz": -1.36, "η": 0.45}, "C_Q_MHz": {"r²SCAN": 5.01, "LAK": 4.7, "HSE06": 5.14}, "η": {"r²SCAN": 0.31, "LAK": 0.34, "HSE06": 0.35}}, {"nucleus": "⁷¹Ga of atom 31", "is": "the nearest metal to an H on metal", "neighbours": "O at 1.91, 1.93, 2.05, 2.07 and 2.13 Å; H at 1.62 Å; nearest metal In at 2.97 Å", "from_the_defect_Å": 1.62, "in_the_perfect_film": "O at 1.92, 1.96, 2.02, 2.03, 2.07 and 2.09 Å; nearest metal In at 3.01 Å", "moved_from_there_Å": 0.19, "in_the_perfect_film_in_r²SCAN": {"C_Q_MHz": 13.6, "η": 0.4}, "C_Q_MHz": {"r²SCAN": 19.2, "LAK": 19.5, "HSE06": 19.5}, "η": {"r²SCAN": 0.97, "LAK": 0.98, "HSE06": 0.94}}, {"nucleus": "¹¹⁵In of atom 23", "is": "a metal with a share of the trapped electrons", "neighbours": "O at 2.21, 2.25, 2.26 and 2.28 Å; nearest metal In at 2.83 Å", "from_the_defect_Å": 1.59, "in_the_perfect_film": "O at 2.04, 2.14, 2.15, 2.18, 2.22 and 2.45 Å; nearest metal Ga at 2.95 Å", "moved_from_there_Å": 0.48, "s_electrons_gained_in_r²SCAN": 0.2, "in_the_perfect_film_in_r²SCAN": {"C_Q_MHz": 74, "η": 0.75}, "C_Q_MHz": {"r²SCAN": -202, "LAK": -219, "HSE06": -216}, "η": {"r²SCAN": 0.47, "LAK": 0.42, "HSE06": 0.47}}, {"nucleus": "¹¹⁵In of atom 8", "is": "a metal with a share of the trapped electrons", "neighbours": "O at 2.12, 2.13, 2.21 and 2.27 Å; nearest metal In at 2.83 Å", "from_the_defect_Å": 1.78, "in_the_perfect_film": "O at 2.06, 2.12, 2.15, 2.16 and 2.17 Å; nearest metal In at 3.14 Å", "moved_from_there_Å": 0.3, "s_electrons_gained_in_r²SCAN": 0.07, "in_the_perfect_film_in_r²SCAN": {"C_Q_MHz": -126, "η": 0.35}, "C_Q_MHz": {"r²SCAN": -133, "LAK": -123, "HSE06": -139}, "η": {"r²SCAN": 0.71, "LAK": 0.64, "HSE06": 0.72}}], "other_atoms_within_4_Å": {"columns": "the atom (and its neighbours), its distance from the defect in Å, C_Q in MHz in the perfect film in r²SCAN, the same here in r²SCAN, LAK and HSE06, and η here in r²SCAN", "rows": ["In 17 (4 O and 1 H, was 4 O) 1.81 221 -189 -188 -198 0.25", "In 18 (5 O, was 6 O) 2.17 -152 -154 -154 -166 0.20", "O 132 (Ga2Zn) 2.32 4.64 5.63 5.29 5.79 0.27", "O 138 (InGa2) 2.55 -4.30 4.80 4.41 5.04 0.91", "O 98 (In2GaZn) 2.61 0.80 -0.99 -0.90 -1.09 0.67", "O 117 (In3Ga) 2.71 5.10 4.97 4.67 5.23 0.81", "O 121 (InGaZn) 2.87 3.32 3.89 3.53 4.10 0.20", "O 137 (In2Ga) 2.88 3.48 4.06 3.65 4.34 0.15", "O 136 (In2Zn) 2.89 4.93 5.07 4.61 5.32 0.56", "Ga 44 (4 O) 2.96 24.7 21.1 21.2 22.0 0.44", "O 164 (InGa2) 3.03 5.30 6.15 5.83 6.29 0.34", "O 153 (In2Ga) 3.06 5.00 4.49 4.19 4.71 0.42", "O 165 (InGaZn) 3.06 5.10 4.82 -4.42 5.10 0.96", "O 166 (In2Zn2) 3.22 1.88 -2.38 -2.25 -2.55 0.66", "O 118 (InGa2Zn) 3.33 3.16 3.48 3.32 3.58 0.54", "O 131 (In3Ga) 3.40 1.97 1.58 1.56 1.69 0.81", "Zn 51 (4 O) 3.46 17.1 -14.2 -14.4 -14.9 0.60", "O 92 (In3Zn) 3.48 2.39 1.89 1.73 1.98 0.77", "O 77 (In2Ga) 3.49 5.38 5.13 4.74 5.39 0.45", "O 147 (InGa2Zn) 3.53 -2.04 -2.40 -2.35 -2.46 0.77", "In 21 (6 O) 3.53 230 269 266 283 0.73", "O 157 (In2Ga2) 3.61 -1.23 1.34 -1.23 1.41 0.93", "Ga 38 (4 O) 3.61 -11.7 -12.2 -12.1 -12.7 0.48", "In 7 (5 O) 3.68 -114 -122 -120 -131 0.68", "In 11 (6 O) 3.75 -109 92 90 95 0.94", "O 123 (InGa2) 3.75 4.78 5.50 5.18 5.68 0.08", "Ga 47 (4 O) 3.81 16.3 -14.9 -15.0 -15.6 0.90", "O 150 (Ga2Zn) 3.84 6.09 6.02 5.60 6.20 0.03", "Zn 58 (4 O) 3.91 27.3 34.7 35.3 35.2 0.25", "O 141 (GaZn3) 3.96 1.29 1.06 1.12 1.04 0.68"]}, "run_times": ["r²SCAN ground state, with core levels and field gradients, in VASP, 2 runs (168 atoms): 583 to 1,881 s each on 16 vCPUs (AMD EPYC, Intel Xeon).", "LAK ground state, with core levels and field gradients, in VASP (168 atoms): 1,186 s on 16 vCPUs (AMD EPYC).", "HSE06 ground state, with core levels and field gradients, in VASP (168 atoms): 2,515 s on 16 vCPUs (AMD EPYC)."]}